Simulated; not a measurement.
{"formula": "Rb2UBr2Cl4", "space_group": "C2/m", "property": "refractive index and optical absorption", "method": {"name": "r²SCAN+U by independent particles, moved to HSE06's gap, without excitons, local fields, phonons or spin–orbit coupling", "program": "dft", "known_error": "We have no test on magnets, and in our tests on 54 other crystals with direct gaps over 1.2 eV, it missed the refractive index measured below the gap by 3% on average."}, "notes": ["In a magnet one shift for all transitions is crude, and those within an ion's own shell, which colour many such crystals, are missing. With uranium, spin–orbit coupling could lower the edge by anything from almost nothing to about 1.2 eV, and no value from this spectrum is corrected for that. If p, d or f levels of uranium form a band edge, spin–orbit coupling mixes them, which can brighten a weak or forbidden transition, though not one that parity forbids, and can shrink the spread between polarisations. r²SCAN+U misplaces the f levels of uranium, so the transitions from or to them are unreliable.", "Spin–orbit coupling, which is left out, splits a partly filled f shell, and may change the gap and this spectrum markedly.", "The onsets share the error of HSE06's gap. We have no test on such magnets, and in our tests on four magnetic dioxides of actinides HSE06 missed the measured gap by 0.3 eV on average.", "Coordinates of k are in the reciprocal axes of the conventional cell.", "The remaining notes are on the crystal's structure and ground state.", "The ground state's moments on uranium are the spins alone, without the orbital moments that spin–orbit coupling brings. The real moments on uranium, and their order, may be quite different, or they may vanish.", "An order of f orbitals can distort a crystal far more here than it really does.", "In our tests on UO₂, CeO₂ and CeF₃, the gap in r²SCAN+U was about 1 to 3 eV too narrow (against the measured gaps in Chen and Kaltsoyannis, J. Phys. Chem. C 126, 11426, 2022; Lukens et al., Chemical Science, 2023; and Itoh et al., Journal of Luminescence, 2009).", "With spin–orbit coupling a gap in r²SCAN+U is usually too narrow, so it needn't be nearer the real one than the gap without.", "r²SCAN+U can choose the wrong magnetic order, or give one to a crystal that really has none."], "caution": "Some of these results are doubtful; see the notes after them.", "structure": {"cell": {"a": 13.295, "b": 7.411, "c": 7.643, "beta": 124.1}, "sites": [["Rb", "4i", 0.2429, 0, 0.7167], ["U", "2a", 0, 0, 0], ["Br", "4i", 0.2513, 0, 0.1826], ["Cl", "8j", 0.0366, 0.2464, 0.276]], "relaxed_in": "r²SCAN+U (U = 1 eV on uranium)", "starting_structure": "a calculated one from the Alexandria database"}, "values": {"refractive_index_at_long_wavelengths": 1.7, "electronic_permittivity": 2.88, "refractive_index_at_589_nm": 1.73, "refractive_index_at_589_nm_by_polarisation": {"along b": 1.71, "along c": 1.72, "perpendicular to the bc plane": 1.74}, "birefringence_at_long_wavelengths": 0.027, "birefringence_at_589_nm": 0.032, "abbe_number": 33, "onset_of_direct_absorption_at_1_per_μm_eV": 4.46, "onset_above_band_gap_eV": 1.29, "onset_of_direct_absorption_at_10_per_μm_eV": 5.42, "direct_absorption_at_589_nm_per_μm": 0, "efficiency_of_an_ideal_solar_cell_0.5_μm_thick_by_direct_absorption_percent": 0.5}, "ground_state": {"method": "r²SCAN+U", "program": "dft", "energy_above_hull_meV_per_atom": 3, "magnetic_order": "ferromagnetic", "kind_of_order_is_decided_in_this_method": false}, "notes_on_the_results": {"notes": ["Every transition is moved up by 1.32 eV, which makes the least direct gap 3.24 eV, as in HSE06. The band gap in HSE06 is 3.17 eV, and without phonons nothing is absorbed between the two.", "The transition across r²SCAN+U's least direct gap, at the zone-boundary point k = (0.5, 0.5, 0), is forbidden or nearly so: its Kane energy 2|p|²/m is under 0.01 eV. No transition at that point up to 3.0 eV higher has a mean Kane energy of 1 eV.", "Direct absorption that is under 1 per μm, but can still matter in a thick piece, begins at the least direct gap of 3.24 eV.", "Some polarisation reaches 1 per μm at 3.29 eV, but from 3.37 to 4.43 eV none does, and only at 4.54 eV do they all. The first polarisation lies at 61° from c and the last along b, 90° apart. In between, the strongest absorption falls back to 0.00 per μm, at 4.20 eV.", "Up to 10 eV, the mean ε₂, smoothed by 0.1 eV, has peaks of 1.9 at 5.7 eV and 3.1 at 8.0 eV.", "Sunlight (AM1.5G) offers 1.1 mA/cm² above the band gap of 3.17 eV, of which a film 500 nm thick on a mirror, with no reflection at its front, absorbs 0.2 by direct transitions. With only the radiative loss of a perfect absorber with that gap, a film's efficiency would be 0.5%.", "A weaker band lies below the main absorption, and the onset at 1 per μm may be either's.", "The remaining notes are on the crystal's structure and ground state.", "The crystal's relaxation moved far from the starting structure.", "The crystal's relaxation began in space group I4/mmm with 9 atoms in the primitive cell, and didn't keep that symmetry.", "The magnetic order is undecided, since the lowest states are too close to rank with confidence. The spins lie 7.4 Å or more apart and hardly couple, so they would be paramagnetic at all but the lowest temperatures.", "The gap depends on the order: in r²SCAN+U and on the same k-points, another state, with opposed spins and no net moment, has a gap that is 0.07 eV wider."]}, "run_times": {"this_property": ["HSE06 single point with band energies, 2 runs (9 atoms, 3×3×3 k-mesh, bands at 7 k-points, spin-polarised): 1.8 to 16 min each on 16 vCPUs.", "PBEsol+U single point, 2 runs (9 atoms, 2×2×2 k-mesh, spin-polarised): 9 to 85 s each on 4 vCPUs (Intel Xeon).", "PBEsol+U search for the lowest filling of the orbitals (9 atoms, 2×2×2 k-mesh, spin-polarised, light settings): 1.7 min on 4 vCPUs (Intel Xeon).", "r²SCAN+U single point with independent-particle optics, 2 runs (9 atoms, 128 k-points, spin-polarised): 23 s (1 k-point for the optics, 31 empty bands) and 4.6 min (66 empty bands, k·p interpolation between the k-points) on 16 vCPUs.", "Together these used 6.3 vCPU-hours."]}}